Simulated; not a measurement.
{"formula": "Ag8Al2Sn", "space_group": "C2/m", "property": "Mössbauer parameters", "of": {"nucleus": "119Sn"}, "method": {"name": "r²SCAN", "program": "dft", "known_error": "In our tests its isomer shifts missed 27 measured ones by 0.12 mm/s on average, and its splittings were typically a quarter off, and too large for tin(II)."}, "notes": ["The parameters are for atoms at rest. Velocities are for the γ ray of 23.87 keV.", "The isomer shift is against CaSnO₃ or SnO₂, from the density at the nucleus by a straight line that is fitted to the measured shifts of 27 sites. How well it ranks similar crystals hasn't been tested.", "Spin–orbit coupling is left out, which can move the gradients at and beside Sn. In our tests it moved some heavy elements' by next to nothing, and Bi's in Bi₂Se₃ by over half.", "The remaining notes are on the crystal's structure and ground state.", "r²SCAN puts grey tin, the reference for Sn, about 0.1 eV per atom too far below white tin, the metal (against the real difference in Mehl et al., arXiv:2010.07168). So a metal's formation energy can be about 0.1 eV too high for each Sn atom, as our fit to measured intermetallics also finds, with a wide scatter. That changes its energy above the hull only where elemental Sn is a competing phase."], "caution": "Some of these results are doubtful; see the notes after them.", "structure": {"cell": {"a": 14.636, "b": 4.172, "c": 6.532, "beta": 106.44}, "sites": [["Ag", "4i", 0.0988, 0, 0.4639], ["Ag", "4i", 0.1836, 0, 0.9192], ["Ag", "4i", 0.3534, 0, 0.7906], ["Ag", "4i", 0.4516, 0, 0.2748], ["Al", "4i", 0.2762, 0, 0.3575], ["Sn", "2a", 0, 0, 0]], "relaxed_in": "r²SCAN", "starting_structure": "a calculated one from the Alexandria database"}, "values": {"sites": {"Sn": {"isomer_shift_mm_per_s": 2.05, "quadrupole_splitting_mm_per_s": null}}}, "ground_state": {"method": "r²SCAN", "program": "dft", "energy_above_hull_meV_per_atom": 51, "magnetic_order": "none"}, "notes_on_the_results": {"notes": ["At Sn the quadrupole splitting comes out as 0.33 mm/s in size. That isn't given as a value, since a coarser mesh of k-points changes it by 0.08 mm/s."]}, "run_times": {"this_property": ["r²SCAN single point with electric field gradients, 2 runs (11 atoms): 11 s (450 k-points) and 21 s (1,024 k-points) on 16 vCPUs (AMD EPYC)."]}}